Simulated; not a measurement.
{"formula": "Li2MoO4", "space_group": "R-3", "property": "elastic stiffness", "method": {"name": "r²SCAN, from the stresses under strains of about 1% with the atoms relaxed, at 0 K", "program": "dft", "known_error": "In our tests of r²SCAN on semiconductors and insulators without moments, the bulk modulus was typically 6% from the measured one (167 crystals), and the shear modulus 4%, mostly too high (57)."}, "notes": ["The constants are the independent ones, in Voigt's notation, with x along a and y in the plane of a and b.", "The first three moduli are a polycrystal's, as Hill's means of Reuss's and Voigt's bounds, and they give the sound speeds and the Debye temperature. The hydrostatic bulk modulus is a single crystal's, in the limit of zero pressure. The minimum conductivity is Cahill's estimate of what vibrations alone would carry in the same solid fully disordered, at high temperature, and isn't the crystal's.", "An elastically stable crystal can still have unstable vibrations.", "The remaining notes are on the crystal's structure and ground state.", "In a wide-gap oxide of Ti, V, Nb, Ta, Mo or W, the gap in r²SCAN is typically 0 to 15% below the measured edge of absorption, by our tests."], "structure": {"cell": {"a": 14.309, "c": 9.535}, "sites": [["Li", "18f", 0.0191, 0.2116, 0.4138], ["Li", "18f", 0.0231, 0.2139, 0.0849], ["Mo", "18f", 0.0194, 0.215, 0.7493], ["O", "18f", 0.0014, 0.3282, 0.7482], ["O", "18f", 0.0876, 0.2138, 0.5952], ["O", "18f", 0.0896, 0.2152, 0.9028], ["O", "18f", 0.0985, 0.2086, 0.2498]], "relaxed_in": "r²SCAN", "starting_structure": "a measured one from the Crystallography Open Database"}, "values": {"bulk_modulus_GPa": 47.0, "shear_modulus_GPa": 18.2, "young_modulus_GPa": 48.4, "poisson_ratio": 0.33, "elastically_stable": true, "elastic_constants_GPa": {"C11": 69.9, "C12": 40.6, "C13": 27.2, "C33": 93.3, "C44": 17.1, "C14": 0.4, "C15": -0.2}, "density_g_per_cm3": 3.07, "hydrostatic_bulk_modulus_GPa": 47.0, "bulk_modulus_bounds_GPa": [47.0, 47.0], "shear_modulus_bounds_GPa": [17.5, 19.0], "universal_anisotropy_index": 0.42, "bulk_over_shear_modulus": 2.58, "young_moduli_along_x_y_z_GPa": [44.7, 44.7, 79.9], "linear_compressibilities_along_x_y_z_per_TPa": [7.49, 7.49, 6.35], "longitudinal_sound_speed_km_per_s": 4.82, "transverse_sound_speed_km_per_s": 2.44, "mean_sound_speed_km_per_s": 2.73, "debye_temperature_K": 342, "minimum_lattice_thermal_conductivity_W_per_m_K": 0.95}, "measured": ["Measured: density 3.03 g/cm³ (single crystal)."], "ground_state": {"method": "r²SCAN", "program": "dft", "energy_above_hull_meV_per_atom": 0, "magnetic_order": "none"}, "run_times": {"this_property": ["r²SCAN relaxation in a fixed cell for the elastic constants, 5 runs (42 atoms, 32 k-points): from 22 s (3 steps) to 69 s (5 steps) on 16 vCPUs, summing to 4.0 min."]}}